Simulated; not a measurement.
{"formula": "InV2O6", "space_group": "C2", "property": "lattice thermal conductivity", "of": {"temperature_K": 300}, "method": {"name": "harmonic phonons by finite displacements in r²SCAN+U", "program": "Our DFT code for the forces and phonopy 4.13 for the interpolation, with our own scripts for the force constants and sums", "known_error": "In our tests of r²SCAN, 11 of 136 crystals with a measured structure had an imaginary mode, and in 7 crystals whose lowest mode was at 20i to 73i cm⁻¹, VASP's lay within 9 cm⁻¹ of it."}, "notes": ["The remaining notes are on the crystal's structure and ground state.", "r²SCAN+U can choose the wrong magnetic order, or give one to a crystal that really has none.", "A U can give moments to a compound with one d electron that really has none, as it does the metal SrVO₃, and VO₂, whose ions really pair.", "With a U, an order of the d orbitals can distort a crystal far more than it really does."], "caution": "Some of these results are doubtful; see the notes after them.", "structure": {"cell": {"a": 4.894, "b": 8.614, "c": 4.609, "beta": 91.53}, "sites": [["In", "2a", 0, 0, 0], ["V", "2b", 0, 0.3445, 0.5], ["V", "2b", 0, 0.6643, 0.5], ["O", "4c", 0.1394, 0.4908, 0.2685], ["O", "4c", 0.1798, 0.1744, 0.2826], ["O", "4c", 0.1848, 0.8215, 0.2751]], "relaxed_in": "r²SCAN+U (U = 1 eV on V)", "starting_structure": "a calculated one from the Alexandria database"}, "values": {"conductivity_W_per_m_K": null}, "ground_state": {"method": "r²SCAN+U", "program": "our DFT code", "energy_above_hull_meV_per_atom": 57, "magnetic_order": "ferromagnetic"}, "notes_on_the_results": {"notes": ["No conductivity was calculated, since the Boltzmann equation needs every phonon to be real.", "There are imaginary modes at 6 of the 6 wavevectors that were calculated. The lowest calculated mode is 142i cm⁻¹ at Γ. It has 81% of its kinetic energy on V and 17% on O, and moves the atoms mostly along c. V moves furthest. So the crystal would distort at 0 K, unless zero-point motion prevents it. Heat can make such a structure stable, which harmonic phonons can't show.", "Its d or f orbitals are ordered, and how its modes split depends on which of their states the search found.", "The remaining notes are on the crystal's structure and ground state.", "The crystal's relaxation began in space group P-31m with 9 atoms in the primitive cell, and didn't keep that symmetry."]}, "run_times": {"this_property": ["Our DFT code, r²SCAN+U single point, 128 runs (spin-polarised): from 18 s (9 atoms, 640 k-points) to 94 s (18 atoms, 320 k-points) on 16 vCPUs (AMD EPYC), summing to 2.1 h.", "Our DFT code, PBEsol+U single point, 5 runs (9 atoms, spin-polarised): from 7 s (60 k-points, light settings) to 28 s (8×8×8 k-mesh) on 4 vCPUs (AMD EPYC), summing to 61 s.", "Our DFT code, PBEsol+U search for the lowest filling of the orbitals, 2 runs (9 atoms, 36 k-points, spin-polarised, light settings): 5 to 20 s each on 4 vCPUs (AMD EPYC).", "Our DFT code, PBEsol+U relaxation, 2 runs (9 atoms, spin-polarised): 15 s (448 k-points, 2 steps) and 22 s (192 k-points, 10 steps) on 16 vCPUs (AMD EPYC).", "Our DFT code, PBEsol+U single point with band energies (9 atoms, 448 k-points, bands at 333 k-points, spin-polarised): 22 s on 16 vCPUs (AMD EPYC).", "Our DFT code, PBEsol+U single point with band energies, 2 runs (9 atoms, 448 k-points, spin-polarised): 27 s (bands at 30 k-points) and 29 s (bands at 36 k-points) on 4 vCPUs (AMD EPYC).", "Our DFT code, PBEsol+U DFPT permittivity and Born charges with their ground state (9 atoms, 448 k-points, further k-points of its own for the field's response, spin-polarised): 71 s on 16 vCPUs (AMD EPYC).", "phonopy, phonon spectrum and thermal properties from given force constants (9 atoms): 5 s on 4 vCPUs (AMD EPYC).", "phonopy, phonon density of states from given force constants (9 atoms): 3 s on 4 vCPUs (AMD EPYC).", "Together these used 34 vCPU-hours."]}}